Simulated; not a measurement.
{"formula": "ScNi3", "space_group": "P6_3/mmc", "property": "optical response and colour of a metal", "method": {"name": "r²SCAN", "program": "dft", "known_error": "In our tests on 21 metals, its reflectance near 633 nm missed the measured one by 4 percentage points in the median, but by 19 to 28 in copper, TiN and AuAl₂, and in an earlier test by 38 in VN."}, "notes": ["The spectrum is that of independent particles, without local fields or spin–orbit coupling. The free electrons' damping isn't calculated, but taken as 0.1 eV. The transitions between bands are smeared by 0.1 eV, and their lifetimes, which would smooth peaks and dips, are left out.", "A reflectance is a flat surface's at normal incidence, and the colour is that of its mirror reflection in daylight. They and ε are means over polarisations. The film is free-standing and has that mean ε, and the sunlight is AM1.5G. The sphere is far smaller than the wavelength, and a value for a range is a mean over photon energy.", "These are the figures of the magnetic order that is given, and can change much with that order. The plasma energy and colour can be far off if the moments are false.", "The lowest plasmon is taken as the first energy at which ε₁ rises through zero with an ε₂ under 2, or under 5 if that zero is sharp. The strongest peak of energy loss can lie far higher. Over 8 eV ε₁ often grazes zero, so the plasmon can be many eV wide, and another zero could have counted. Its energy hasn't been tested against measurement."], "caution": "The crystal's structure or ground state is in some doubt; see the notes after the results.", "structure": {"cell": {"a": 5.272, "c": 4.173}, "sites": [["Sc", "2c", "1/3", "2/3", 0.25], ["Ni", "6h", 0.8449, 0.6898, 0.25]], "relaxed_in": "r²SCAN", "starting_structure": "a calculated one from the Materials Project"}, "values": {"unscreened_plasma_energy_of_free_electrons_eV": 3.76, "least_unscreened_plasma_energy_over_polarisations_eV": 3.04, "polarisation_of_plasmon_and_onset": "along c", "lowest_plasmon_eV": 10.93, "interband_onset_eV": null, "reflectance_percent": {"450 nm": 59, "550 nm": 62, "633 nm": 64, "650 nm": 64}, "permittivity_at_633_nm": {"ε1": -4.4, "ε2": 31}, "interband_ε2": {"0.5 eV": 38, "0.75 eV": 40, "1 eV": 33, "1.25 eV": 39, "1.5 eV": 39, "2 eV": 30, "3 eV": 14, "5 eV": 7.7}, "plasmonic_quality_−ε1/ε2_at_633_nm": 0.14, "colour_CIELAB": {"L*": 83, "a*": -1, "b*": 3, "C*": 3}, "sunlight_absorbed_by_an_opaque_piece_percent": 38, "daylight_through_a_10_nm_film_percent": 16, "width_of_hyperbolic_range_eV": 0.0, "absorption_of_a_small_sphere_in_water_um2_per_um3": {"400 to 700 nm": 14, "700 to 1350 nm": 3.1}, "mean_interband_ε2_from_800_to_2500_nm": 38}, "ground_state": {"method": "r²SCAN", "program": "dft", "energy_above_hull_meV_per_atom": 51, "magnetic_order": "ferromagnetic", "kind_of_order_is_decided_in_this_method": false}, "notes_on_the_results": {"notes": ["The free electrons' plasma energy is 3.76 eV (3.0 across c and 4.9 along c). The plasmon is given for light polarised along c, where the crystal conducts best. With the transitions between bands, the lowest plasmon lies at 10.93 eV, where that polarisation's ε₁ rises through zero and ε₂, with the free electrons' part, is 1.7.", "For light polarised along c, the ε₂ of the transitions between bands is already over 1 at 0.3 eV, the lowest energy that is looked at, so no onset is given. A clear window, in which it stays under 1 just above the plasmon, is looked for only where the plasmon lies under 5 eV.", "The absorption of a small sphere of it in water has no strong, clear peak between 0.5 and 5 eV, but rises to 67 μm² per μm³ by 5 eV. The sphere's plasmon needs ε₁ near −3.5 and a small ε₂.", "From 0.49 eV to 1.90 eV, ε₁ is negative for one polarisation and positive for another. But to count as hyperbolic it has to be larger in size than ε₂ in both, and no such range is 0.05 eV wide. Within that stretch it comes nearest at 1.36 eV, where ε is 23 + 41i across c and −16 + 35i along c.", "The remaining notes are on the crystal's structure and ground state.", "The crystal lies 51 meV per atom above another structure of this formula, one built by analogy with a form of YNi₃, in space group R-3m.", "The magnetic order is undecided, since the lowest states are too close to rank with confidence. DFT often gives a metal weak moments that the real one lacks, so this one's may not be real."]}, "run_times": {"this_property": ["r²SCAN single point with independent-particle optics (8 atoms, 1,200 k-points, 139 bands, k·p interpolation between the k-points, spin-polarised): 4.6 min on 4 vCPUs (Intel Xeon)."]}}